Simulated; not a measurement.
{"formula": "LiInSnCl4", "space_group": "P2_1/m", "property": "electric field gradients and quadrupole couplings", "method": {"name": "r²SCAN+rVV10", "program": "dft", "known_error": "In our tests on 74 crystals, 83 quadrupole couplings of various elements lay typically 10% from the measured ones, and within 25% four times in five, though small ones can be far off."}, "notes": ["The gradients are for atoms at rest. Vzz is the tensor's principal value of largest size. A coupling is the size of eQVzz/h, for the isotope's tabulated quadrupole moment Q (Stone, IAEA, INDC(NDS)-0833, 2021). A site's number counts its element's sites in the structure's order.", "Spin–orbit coupling is left out, which can move the gradients at and beside In and Sn. In our tests it moved some heavy elements' by next to nothing, and Bi's in Bi₂Se₃ by over half.", "The remaining notes are on the crystal's structure and ground state.", "The gap of a halide in r²SCAN+rVV10 is typically 25 to 35% too narrow, by our tests."], "caution": "Some of these results are doubtful; see the notes after them.", "values": {"sites": {"Li": {"Vzz_1e21_V_per_m2": -0.087, "asymmetry": 0.13, "isotope": "7Li", "quadrupole_coupling_size_MHz": 0.085, "highest_NQR_line_MHz": 0.042}, "In": {"Vzz_1e21_V_per_m2": -7.63, "asymmetry": 0.27, "isotope": "115In", "quadrupole_coupling_size_MHz": 143, "highest_NQR_line_MHz": 23.6}, "Sn": {"Vzz_1e21_V_per_m2": -17.4, "asymmetry": 0.14}, "Cl1": {"Vzz_1e21_V_per_m2": 7.27, "asymmetry": 0.76, "Vzz_axis": "towards a neighbouring Sn", "isotope": "35Cl", "quadrupole_coupling_size_MHz": 14.4, "highest_NQR_line_MHz": 7.85}, "Cl2": {"Vzz_1e21_V_per_m2": 3.1, "asymmetry": 0.86, "Vzz_axis": "at 27° to its shortest bond (to Li)", "isotope": "35Cl", "quadrupole_coupling_size_MHz": 6.13, "highest_NQR_line_MHz": 3.42}, "Cl3": {"Vzz_1e21_V_per_m2": 10.8, "asymmetry": 0.27, "Vzz_axis": "towards a neighbouring Sn", "isotope": "35Cl", "quadrupole_coupling_size_MHz": 21.4, "highest_NQR_line_MHz": 10.8}}}, "structure": {"cell": {"a": 7.499, "b": 6.793, "c": 7.909, "beta": 106.57}, "sites": [["Li", "2e", 0.2279, 0.25, 0.1946], ["In", "2e", 0.784, 0.25, 0.5149], ["Sn", "2e", 0.7281, 0.25, 0.0318], ["Cl", "2e", 0.0169, 0.25, 0.9042], ["Cl", "2e", 0.1278, 0.25, 0.4407], ["Cl", "4f", 0.4367, 0.5054, 0.2028]], "relaxed_in": "r²SCAN+rVV10", "starting_structure": "a calculated one from the Alexandria database"}, "ground_state": {"method": "r²SCAN+rVV10", "program": "dft", "energy_above_hull_meV_per_atom": 86, "magnetic_order": "none"}, "notes_on_the_results": {"notes": ["By Löwdin's projections, Cl1's p orbital along the axis of Vzz holds 1.73 electrons, and the two across it 1.89 each on average; Cl2's p orbital along the axis of Vzz holds 1.81 electrons, and the two across it 1.88 each on average; Cl3's p orbital along the axis of Vzz holds 1.67 electrons, and the two across it 1.90 each on average. These counts move charge from anions to cations, so they compare only between sites with like neighbours, and to about 0.03 electron. In our tests such counts followed large changes of a gradient, but not always those of about 10%.", "Where the asymmetry is near 1, Vzz's sign and axis say little.", "The remaining notes are on the crystal's structure and ground state.", "The crystal's relaxation moved far from the starting structure."]}, "run_times": {"this_property": ["r²SCAN+rVV10 single point with electric field gradients (14 atoms, 96 k-points): 10 s on 16 vCPUs (Intel Xeon).", "r²SCAN+rVV10 single point (14 atoms, 96 k-points): 16 s on 16 vCPUs (Intel Xeon).", "Together these used 6.9 vCPU-minutes."]}}